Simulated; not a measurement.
{"formula": "NaZn2InTe4", "space_group": "I-42m", "property": "relaxed structure and formation energy", "method": {"name": "r²SCAN+rVV10", "program": "dft", "known_error": "On compounds with a large volume per atom in our tests, it missed measured formation enthalpies by 0.06 eV per atom and volumes by 1.7% on average. Its competing phases and elements may have used any of our builds. Put on one zero, their energies agreed within 0.13 meV per atom in nine of ten, but about one magnetic run in fifty ended in another state."}, "notes": ["A learned potential took the relaxation's first steps, and DFT finished it. No distortion of lower symmetry was looked for, except any that an order of spins or orbitals brings, so the crystal may be unstable against one.", "The values with spin–orbit coupling rest on a further run, with no atom moved. All the others leave it out.", "The hull is built from a list of measured and predicted phases of these elements, in the same method. Most of those were relaxed by a learned potential and then loosely by DFT, which in a few left the potential's cell as it was.", "The formation energy is relative to bcc Na, hcp Zn, fcc In and trigonal Te.", "Our list of phases has no other structure of this formula, so none was compared.", "The gap in r²SCAN+rVV10 is typically 20 to 30% too narrow, by our tests.", "With spin–orbit coupling a gap in r²SCAN+rVV10 is usually too narrow, so it needn't be nearer the real one than the gap without."], "values": {"formation_energy_eV_per_atom": -0.573, "energy_above_hull_meV_per_atom": 59, "cohesive_energy_eV_per_atom": 2.72, "band_gap_eV": 1.48, "gap_is_direct": true, "least_direct_gap_eV": 1.48, "density_g_per_cm3": 4.99, "volume_Å3_per_atom": 32.38, "magnetic_order": "none", "formation_energy_with_spin_orbit_eV_per_atom": -0.567, "band_gap_with_spin_orbit_eV": 1.22, "least_direct_gap_with_spin_orbit_eV": 1.22, "dimensions_of_bonding": 3, "is_polar": false, "nearest_neighbours_Å": {"Zn–Te": 2.67, "In–Te": 2.8, "Na–Te": 2.92}, "neighbours": {"Na": "4 Te at 2.92 Å [NaTe₄ tetrahedron]", "Zn": "4 Te at 2.67 Å [ZnTe₄ tetrahedron, angles 107 to 115°]", "In": "4 Te at 2.80 Å [InTe₄ tetrahedron, angles 102 to 113°]", "Te": "2 Zn at 2.67 Å, 1 In at 2.80 Å and 1 Na at 2.92 Å"}, "lowest_mixture_of_other_formulas": [{"formula": "ZnTe", "space_group": "F-43m", "share_of_atoms": 0.5, "formation_energy_eV_per_atom": -0.534, "structure_is_from": "the Materials Project"}, {"formula": "NaInTe2", "space_group": "I4/mcm", "share_of_atoms": 0.5, "formation_energy_eV_per_atom": -0.729, "structure_is_from": "the Materials Project"}], "energy_above_that_mixture_meV_per_atom": 59}, "structure": {"cell": {"a": 6.377, "c": 12.741}, "sites": [["Na", "2a", 0, 0, 0], ["Zn", "4d", 0, 0.5, 0.25], ["In", "2b", 0, 0, 0.5], ["Te", "8i", 0.2413, 0.2413, 0.3617]], "relaxed_in": "r²SCAN+rVV10", "before_relaxation": {"source": "a calculated one, made by putting other elements into a structure from the Materials Project or the Crystallography Open Database and relaxing it with the learned potential PET-OMat", "space_group": "I-42m", "cell": {"a": 6.497, "c": 12.94}, "sites": [["Na", "2a", 0, 0, 0], ["Zn", "4d", 0, 0.5, 0.25], ["In", "2b", 0, 0, 0.5], ["Te", "8i", 0.2401, 0.2401, 0.3616]]}}, "notes_on_the_results": {"notes": ["Through its 4 Te, Na shares corners with 8 Zn and 4 In. Through its 4 Te, Zn shares corners with 4 Na, 4 Zn (Zn–Te–Zn 115°) and 4 In. Through its 4 Te, In shares corners with 4 Na and 8 Zn.", "No moments survive from a start with parallel spins.", "The band gap is direct, at Γ."]}, "run_times": {"relaxation_and_ground_state": ["The learned potential PET-MAD, first guess at the structure, which DFT may not use (8 atoms): 7 s on 4 vCPUs (AMD EPYC).", "r²SCAN+rVV10 single point, 3 runs (8 atoms): from 4 s (3×3×3 k-mesh) to 19 s (32 k-points, spin-polarised) on 4 vCPUs, summing to 33 s.", "r²SCAN+rVV10 relaxation (8 atoms, 32 k-points, 5 steps): 12 s on 4 vCPUs (AMD EPYC 9R45).", "r²SCAN+rVV10 single point with band energies, 2 runs (8 atoms, 32 k-points): 7 s (bands at 10 k-points) and 17 s (bands at 39 k-points) on 4 vCPUs.", "r²SCAN+rVV10+SOC single point with band energies, 2 runs (8 atoms, 3×3×3 k-mesh): 19 s (with a search for the band edges over many further k-points) and 37 s (bands at 7 k-points) on 4 vCPUs (Intel Xeon).", "Together these used 8.8 vCPU-minutes."]}}